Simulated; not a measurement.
{"formula": "HgReO4Cl", "space_group": "C2/m", "property": "spin–orbit splittings at the band edges", "method": {"name": "r²SCAN with spin–orbit coupling", "program": "dft", "known_error": "In our tests on 11 semiconductors with no atom heavier than tellurium, r²SCAN's split-off energies were typically 5% under the measured ones (in Carrier and Wei, arXiv:cond-mat/0403409), while its gaps are usually too narrow, and its spin splittings have had only one test against measurement (Sakano et al., arXiv:1205.3005)."}, "notes": ["The bands, and so the gap, were made self-consistent with spin–orbit coupling, with no atom moved.", "The crystal has an inversion, which with time reversal keeps every level twofold, so no band's spins are split.", "Coordinates of k are in the reciprocal axes of the conventional cell.", "The remaining notes are on the crystal's structure and ground state.", "In a crystal of molecules, the gap in r²SCAN+rVV10 was typically 35 to 45% narrower than by G₀W₀ in our tests."], "structure": {"cell": {"a": 10.869, "b": 7.512, "c": 7.371, "beta": 119.15}, "sites": [["Hg", "4i", 0.1996, 0, 0.128], ["Re", "4i", 0.3807, 0, 0.7029], ["O", "4i", 0.3526, 0, 0.4482], ["O", "4i", 0.439, 0, 0.1325], ["O", "8j", 0.1959, 0.3137, 0.2604], ["Cl", "4i", 0.0393, 0, 0.7751]], "relaxed_in": "r²SCAN+rVV10", "starting_structure": "a calculated one from the Alexandria database"}, "values": {"r²SCAN_gap_without_the_coupling_eV": 3.36, "r²SCAN_gap_with_the_coupling_eV": 3.31, "valence_top_at": "near k = (0, 0.67, 0)", "conduction_bottom_at": "near k = (0.98, 0.06, −0.33)", "valence_spin_splitting_meV": 0, "valence_spin_splitting_coefficient_α_eV_Å": 0, "conduction_spin_splitting_meV": 0, "conduction_spin_splitting_coefficient_α_eV_Å": 0}, "ground_state": {"method": "r²SCAN+rVV10", "program": "dft", "energy_above_hull_meV_per_atom": 27, "magnetic_order": "none"}, "notes_on_the_results": {"notes": ["Without the coupling, neither edge is a threefold level that lies clear of the other bands, so no split-off energy is given."]}, "run_times": {"this_property": ["r²SCAN single point, 2 runs (14 atoms): 12 s (36 k-points) and 24 s (144 k-points) on 4 vCPUs (Intel Xeon).", "r²SCAN single point with band energies (14 atoms, 36 k-points, bands at 77 k-points): 11 s on 16 vCPUs (Intel Xeon).", "r²SCAN single point with band energies, 2 runs (14 atoms, 36 k-points): 20 s (bands at 30 k-points) and 24 s (bands at 44 k-points) on 4 vCPUs (Intel Xeon).", "r²SCAN+SOC single point with band energies (14 atoms, 36 k-points, with a search for the band edges over many further k-points): 20 s on 16 vCPUs (Intel Xeon).", "Together these used 14 vCPU-minutes."]}}